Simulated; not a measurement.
{"film": "amorphous In–Ga–Zn oxide (In:Ga:Zn = 5:1:6)", "defect": "one added H", "method": "Plane-wave PAW DFT in VASP 6.6.1, with the potentials In_d, Ga_d_GW, Zn, O and H, at 450 eV, in a periodic amorphous cell of about 72 metal atoms, made self-consistent at the one k-point (¼, ¼, ¼). Each run begins with a rough one in PBEsol, which in a charged cell gives a BRMIX warning, as it starts from neutral atoms. Every run is a single point at a structure that r²SCAN relaxed in our DFT code, in a cell that a learned potential had quenched. A defect's structure is a minimum from a search about one site. It needn't be the lowest there, nor its charge the stable one. The cell has one defect for about 100 O, and a uniform background cancels any charge. Its O are matched to the perfect film's by the least movement, which also names any vacant site, and a distance from the defect is from the nearest of that site and its H. r²SCAN and LAK are meta-GGAs, and HSE06 is a screened hybrid. A shift is a core electron's binding energy, as XPS sees it, less its element's mean in the perfect cell. An initial-state shift has no hole, and is that of the depth of r²SCAN's 1s level, for the metals too. A shift with the hole comes from the cost in total energy of taking an electron from one atom's O 1s, In 3d, Ga 2p or Zn 2p shell and out of the cell, while the valence electrons relax, without spin, and the atoms and the other core electrons are held. That cost less the 1s level's depth is set against its mean over eight O, or two atoms of that metal, drawn at random from the perfect cell, and the difference is added to the initial-state shift. A defect's cell is aligned with the perfect one on the levels of the half of the atoms that lie furthest from the defect. The atoms described are any hydroxyl's O, the nearest metal to any H on metal and, where electrons are trapped, the nearby metal or pair of metals whose spheres gain most s electrons in r²SCAN. Beside an H, those must also match the metals that hold the electrons in our DFT code. If that leaves no O or no metal, the most changed one is added, which is that within 4 Å whose 1s level the defect moves most, up or down. In, Ga and Zn count as bonded to O within 2.65, 2.35 and 2.5 Å, and to H within 2.45, 2.2 and 2.25, and H to O within 1.3.", "film's_making": "The film is modelled by 7 cubic, periodic and stoichiometric cells of 162 atoms, with no surface and no hydrogen of their own. A learned potential cooled each from a melt, at 10 K/ps from 1,900 to 700 K, at no pressure. 1 more of this film's cells was dropped for beginning to crystallise. r²SCAN relaxed the cells to zero pressure, though a cube keeps a shear stress of about 1 GPa, and aged them: it put a vacancy (neutral, and +2) or a proton at each O, or a hydride beside each metal atom, relaxed, undid that and relaxed again, and kept any form that was over 0.04 eV lower with no O–O or metal–metal bond. A wider search can still find lower ones. A sputtered or ALD film isn't made so, and its structure may differ.", "known_errors": "An initial-state shift can have the wrong sign beside a defect: in our first 450 or so defects, r²SCAN's hole added 0.4 to 1.0 eV at a hydroxyl, and took 0.3 to 1.0 eV from a metal with trapped electrons, 0.2 ± 0.1 from a hydride's metal and 0.1 ± 0.2 from an O beside a vacancy. Beside a charged defect that was alone, with no free carriers, the shifts would be roughly 0.2 eV higher for each positive charge and lower for each negative one, which can be 100% of them, and that isn't added. The few drawn atoms leave the zero of the shifts with a hole unsure by about 0.04 eV, or 8% of a shift of 0.5 eV. In five defects' cells, a cutoff of 600 eV or four k-points moved r²SCAN's shifts by at most 0.01 eV, or 2% of their mean size. Between gases, such shifts were within about 5% of those of PySCF with all electrons, though each metal had only two or three gases. No larger cell was tried, and no second code has repeated a film.", "lab_check": "Against hydroxyls' measured O 1s shifts in eight crystalline hydroxides and oxyhydroxides, r²SCAN's were 14% (0.16 eV) off on average, mostly too small, which passes our bar of 25%. LAK's and HSE06's were 12% off. In amorphous InGaZnO₄, ZnGa₂O₄ and ZnAl₂O₄, seven separations of O 1s from a metal's line, less the same in that metal's own oxide, were 92% (0.23 eV) off in r²SCAN, which misses that bar, though the sources themselves scatter by 0.1 to 0.3 eV. The shifts of metal–metal bonds in GaSe and InSe had the right sign and were 33% too small, but are too few for a test. No shift at a vacancy or a hydride was checked.", "series": "XPS shifts: added H atoms in amorphous In–Ga–Zn oxide (In:Ga:Zn = 5:1:6)", "cell": {"name": "cell 1, site 149", "atoms_with_no_defect": "In30 Ga6 Zn36 O90", "side_Å": 12.66, "film's_density_g/cm³": 6.14}, "charge": "−1", "hydrogen_is": "a hydroxyl", "atoms_within_4_Å_of_the_defect_or_described_below,_by_their_numbers_in_this_cell,_xyz_in_Å": "H 162: 0.00 0.00 0.00; O 90: 0.18 -0.63 0.73; O 148: -0.82 0.92 -1.09; In 25: -1.34 -0.04 2.09; In 10: 0.57 -0.48 -2.45; Zn 63: 2.16 -1.31 0.67; Zn 39: -0.57 2.63 0.10; O 83: 1.68 -1.90 -1.23; O 136: -1.21 -1.53 -2.08; In 11: -2.65 -0.54 -0.93; In 2: 2.08 1.97 -0.89; Zn 44: 0.05 -2.95 -1.18; O 115: -1.86 2.09 1.65; O 149: 0.43 0.74 3.16; O 85: -2.94 -1.07 1.11; In 26: 2.10 1.65 2.18; Zn 40: 1.09 -1.22 3.13; O 79: 2.09 0.90 -2.77; O 82: 2.82 -0.32 2.34; O 129: -0.76 -2.00 3.02; O 104: -1.01 -3.58 0.19; O 94: 1.64 -2.87 1.81; In 27: -1.59 2.09 -2.71; O 93: 0.80 3.45 -1.69; O 99: -2.21 3.17 -1.02", "about_this_form": ["In r²SCAN this form's highest filled level lies over the conduction edge or within 0.3 eV of it, so in a larger cell the band may take its electrons.", "Its H is bonded as at charge +1, and metals nearby trap the two further electrons. Except in Ga-rich films with no In, such forms nearly always lie over their site's form at +1 in HSE06, even with the Fermi level at the conduction edge.", "The film doesn't go back once this defect is undone, so its changes include a lasting rearrangement."], "atoms": [{"line": "O 1s of atom 90", "is": "a hydroxyl's O", "neighbours_(and_how_many_O_each_metal_has)": "Zn at 2.09 Å (5 O), In at 2.13 Å (6 O); H at 0.978 Å", "from_the_defect_Å": 0.98, "in_the_perfect_film": "Zn at 1.95 Å (5 O), In at 2.05 Å (4 O), In at 2.07 Å (5 O)", "moved_from_there_Å": 2.49, "initial-state_shift_in_r²SCAN_eV": -0.26, "of_which_the_change_from_the_perfect_film_eV": -0.06, "shift_with_the_hole_eV": {"r²SCAN": 0.31, "LAK": 0.43, "HSE06": 0.28}}, {"line": "In 3d of atom 2", "is": "a metal with a share of the trapped electrons", "neighbours": "O at 2.10, 2.12 and 2.15 Å; nearest metal Zn at 2.91 Å", "from_the_defect_Å": 3.0, "in_the_perfect_film": "O at 2.03, 2.04, 2.05 and 2.08 Å; nearest metal Zn at 3.14 Å", "moved_from_there_Å": 0.46, "s_electrons_gained_in_r²SCAN": 0.12, "initial-state_shift_in_r²SCAN_eV": 0.34, "of_which_the_change_from_the_perfect_film_eV": 0.3, "shift_with_the_hole_eV": {"r²SCAN": -0.33, "LAK": -0.35, "HSE06": -0.37}}, {"line": "In 3d of atom 26", "is": "a metal with a share of the trapped electrons", "neighbours": "O at 2.11, 2.14, 2.22 and 2.28 Å; nearest metal In at 3.09 Å", "from_the_defect_Å": 3.44, "in_the_perfect_film": "O at 2.07, 2.11, 2.15, 2.19 and 2.20 Å; nearest metal Zn at 3.01 Å", "moved_from_there_Å": 0.13, "s_electrons_gained_in_r²SCAN": 0.06, "initial-state_shift_in_r²SCAN_eV": 0.38, "of_which_the_change_from_the_perfect_film_eV": 0.56, "shift_with_the_hole_eV": {"r²SCAN": -0.19, "LAK": -0.22, "HSE06": -0.22}}], "other_atoms_within_4_Å": {"columns": "the atom (and its neighbours), its distance from the defect in Å, its initial-state shift in r²SCAN, and the change in that from the perfect film, in eV", "rows": ["O 148 (In3Zn) 1.64 0.02 0.21", "In 25 (6 O, was 5 O) 2.49 -0.41 -0.57", "In 10 (6 O) 2.56 0.00 0.19", "Zn 63 (5 O, was 4 O) 2.61 -0.39 -0.31", "Zn 39 (5 O) 2.70 0.42 0.53", "O 83 (In2Zn2, was InZn2) 2.82 -0.05 0.13", "O 136 (In2Zn2, was In3Zn) 2.85 -0.12 0.01", "In 11 (5 O, was 6 O) 2.86 0.32 0.23", "Zn 44 (4 O) 3.18 -0.02 -0.24", "O 115 (InZn3) 3.24 0.23 -0.18", "O 149 (In2Zn2) 3.27 -0.39 -0.25", "O 85 (In2Zn2) 3.32 0.15 0.00", "Zn 40 (5 O) 3.53 -0.28 -0.08", "O 79 (In2Zn, was In2Zn2) 3.58 -0.18 -0.02", "O 82 (InZn3) 3.68 -0.44 -0.18", "O 129 (In3Zn) 3.70 -0.19 -0.20", "O 104 (In2Zn) 3.73 -0.28 -0.09", "O 94 (In2Zn2) 3.77 -0.38 -0.13", "In 27 (5 O) 3.77 0.30 0.09", "O 93 (InZn3, was InZn2) 3.92 -0.10 -0.16", "O 99 (InZn3) 4.00 -0.04 -0.07"]}, "initial-state_shifts_in_r²SCAN_of_the_cell's_89_O_other_than_a_hydroxyl's": {"mean_change_from_the_perfect_film_of_the_13_within_4_Å_eV": -0.07, "greatest_eV": {"here": 0.9, "at_the_same_sites_in_the_perfect_film": 1.07}, "number_over_+0.8_eV": {"here": 1, "at_the_same_sites_in_the_perfect_film": 1}}, "rough_addition_to_the_shifts_beside_the_defect_if_it_were_alone,_with_no_background_or_free_carriers,_as_a_point_charge_in_the_film's_calculated_static_permittivity_eV": -0.2, "mean_seconds_for_one_hole_on_16_vCPUs,_with_the_last_two_starting_from_r²SCAN's_orbitals": {"the start in PBEsol": 274, "r²SCAN": 445, "LAK": 503, "HSE06": 2770}, "run_times": ["r²SCAN ground state, with core levels and field gradients, in VASP, 2 runs (162 to 163 atoms): 756 to 770 s each on 16 vCPUs (AMD EPYC).", "single points with a core hole in r²SCAN, then LAK, then HSE06, in VASP, 3 runs (163 atoms): 3,579 to 4,666 s each on 16 vCPUs (AMD EPYC, Intel Xeon).", "LAK ground state, with core levels and field gradients, in VASP (163 atoms): 715 s on 16 vCPUs (Intel Xeon).", "HSE06 ground state, with core levels and field gradients, in VASP (163 atoms): 3,019 s on 16 vCPUs (Intel Xeon)."]}